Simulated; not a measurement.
{"formula": "GdMgAg2", "space_group": "Fm-3m", "property": "relaxed structure and formation energy", "method": {"name": "r²SCAN", "program": "dft", "known_error": "On alloys and other crystals with few anions or none in our tests, it missed measured formation enthalpies by 0.05 eV per atom and volumes by 1.5% on average. Its competing phases and elements may have used any of our builds. Put on one zero, their energies agreed within 0.13 meV per atom in nine of ten, but about one magnetic run in fifty ended in another state."}, "notes": ["A learned potential took the relaxation's first steps, and DFT finished it. No distortion of lower symmetry was looked for, except any that an order of spins or orbitals brings, so the crystal may be unstable against one.", "The hull is built from a list of measured and predicted phases of these elements, in the same method. Most of those were relaxed by a learned potential and then loosely by DFT, which in a few left the potential's cell as it was.", "In our tests the cohesive energies of 22 transition metals missed by 0.4 eV per atom on average, and a compound carries its elements' errors in proportion.", "The states at the Fermi level are averaged over about 0.1 eV.", "The formation energy is relative to ferromagnetic hcp Gd, hcp Mg and fcc Ag.", "Our list of phases has no other structure of this formula, so none was compared.", "The relaxed crystal is itself among the listed phases, one from the Materials Project.", "r²SCAN can choose the wrong magnetic order in a metal."], "caution": "Some of these results are doubtful; see the notes after them.", "structure": {"cell": {"a": 7.011}, "sites": [["Gd", "4a", 0, 0, 0], ["Mg", "4b", 0.5, 0.5, 0.5], ["Ag", "8c", 0.25, 0.25, 0.25]], "relaxed_in": "r²SCAN", "before_relaxation": {"source": "a calculated one from the Materials Project", "space_group": "Fm-3m", "cell": {"a": 7.018}, "sites": [["Gd", "4a", 0, 0, 0], ["Mg", "4b", 0.5, 0.5, 0.5], ["Ag", "8c", 0.25, 0.25, 0.25]]}}, "values": {"formation_energy_eV_per_atom": -0.253, "energy_above_hull_meV_per_atom": 3, "cohesive_energy_eV_per_atom": 3.12, "band_gap_eV": 0.0, "states_at_fermi_level_per_eV_per_atom": 0.71, "unenhanced_sommerfeld_coefficient_mJ_per_K2_per_mol_of_atoms": 1.66, "density_g_per_cm3": 7.66, "volume_Å3_per_atom": 21.54, "magnetic_order": "antiferromagnetic", "kind_of_order_is_decided_in_this_method": false, "net_moment_μB_per_formula_unit": 0.0, "dimensions_of_bonding": 3, "is_polar": false, "nearest_neighbours_Å": {"Gd–Ag": 3.04, "Mg–Ag": 3.04}, "neighbours": {"Gd": "8 Ag at 3.04 Å and 6 Mg at 3.51 Å", "Mg": "8 Ag at 3.04 Å and 6 Gd at 3.51 Å", "Ag": "4 Gd at 3.04 Å, 4 Mg at 3.04 Å and 6 Ag at 3.51 Å"}, "lowest_mixture_of_other_formulas": [{"formula": "Gd4Mg3Ag10", "space_group": "Cmce", "share_of_atoms": 0.607, "formation_energy_eV_per_atom": -0.266, "structure_is_by_analogy": true}, {"formula": "GdMgAg", "space_group": "P-62m", "share_of_atoms": 0.321, "formation_energy_eV_per_atom": -0.248, "structure_is_by_analogy": true}, {"formula": "MgAg", "space_group": "Pm-3m", "share_of_atoms": 0.071, "formation_energy_eV_per_atom": -0.211, "structure_is_from": "the Materials Project"}], "energy_above_that_mixture_meV_per_atom": 3}, "notes_on_the_results": {"notes": ["The magnetic order is undecided, since the lowest states are too close to rank with confidence.", "In its magnetic order, a distortion strains the crystal by up to 0.8%, which is averaged out in the structure that is given."]}, "run_times": {"relaxation_and_ground_state": ["The learned potential PET-OMat, first guess at the structure, which DFT may not use (4 atoms): 7 s on 4 vCPUs (AMD EPYC).", "r²SCAN single point, 9 runs (spin-polarised): from 5 s (4 atoms, 5×5×5 k-mesh) to 36 s (16 atoms, 128 k-points, light settings) on 4 vCPUs (Intel Xeon), summing to 2.1 min.", "r²SCAN single point (8 atoms, 1,372 k-points, spin-polarised): 20 s on 16 vCPUs (Intel Xeon).", "r²SCAN relaxation (4 atoms, 432 k-points, spin-polarised, 4 steps): 9 s on 4 vCPUs (Intel Xeon).", "r²SCAN relaxation, 2 runs (spin-polarised, 4 steps): 13 s (4 atoms, 14×14×14 k-mesh) and 43 s (8 atoms, 1,372 k-points) on 16 vCPUs (Intel Xeon).", "r²SCAN single point with band energies (8 atoms, 1,372 k-points, bands at 144 k-points, spin-polarised): 46 s on 16 vCPUs (Intel Xeon).", "Together these used 42 vCPU-minutes."]}}